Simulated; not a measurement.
{"formula": "NaV(SO4)2", "space_group": "R-3", "property": "refractive index and optical absorption", "method": {"name": "r²SCAN+U by independent particles, moved to HSE06's gap, without excitons, local fields, phonons or spin–orbit coupling", "program": "dft", "known_error": "We have no test on magnets, and in our tests on 54 other crystals with direct gaps over 1.2 eV, it missed the refractive index measured below the gap by 3% on average."}, "notes": ["In a magnet one shift for all transitions is crude, and those within an ion's own shell, which colour many such crystals, are missing.", "The onsets share the error of HSE06's gap. In our tests on seven magnetic oxides of Ti or V, HSE06's gap was 0.9 to 2.2 eV wider than the measured one.", "Coordinates of k are in the reciprocal axes of the conventional cell.", "The remaining notes are on the crystal's structure and ground state.", "In our tests on oxides, the gap in r²SCAN with a U missed measured ones by 0.5 eV on average, and was about as often too wide as too narrow.", "r²SCAN+U can choose the wrong magnetic order, or give one to a crystal that really has none."], "caution": "Some of these results are doubtful; see the notes after them.", "structure": {"cell": {"a": 4.751, "c": 21.936}, "sites": [["Na", "3a", 0, 0, 0], ["V", "3b", 0, 0, 0.5], ["S", "6c", 0, 0, 0.2444], ["O", "6c", 0, 0, 0.3104], ["O", "18f", 0.0212, 0.3048, 0.2212]], "relaxed_in": "r²SCAN+U (U = 1 eV on V)", "starting_structure": "a calculated one from the Alexandria database"}, "values": {"refractive_index_at_long_wavelengths": 1.69, "electronic_permittivity": 2.86, "refractive_index_at_589_nm": 1.71, "birefringence_at_long_wavelengths": 0.004, "birefringence_at_589_nm": 0.002, "abbe_number": 40, "onset_of_direct_absorption_at_1_per_μm_eV": 3.55, "onset_above_band_gap_eV": 0.14, "onset_of_direct_absorption_at_10_per_μm_eV": 5.0, "direct_absorption_at_589_nm_per_μm": 0, "efficiency_of_an_ideal_solar_cell_0.5_μm_thick_by_direct_absorption_percent": 0.7}, "ground_state": {"method": "r²SCAN+U", "program": "dft", "energy_above_hull_meV_per_atom": 18, "magnetic_order": "ferromagnetic", "kind_of_order_is_decided_in_this_method": false}, "notes_on_the_results": {"notes": ["Every transition is moved up by 1.67 eV, which makes the least direct gap 3.51 eV, as in HSE06. The band gap in HSE06 is 3.41 eV, and without phonons nothing is absorbed between the two.", "The transition across r²SCAN+U's least direct gap, at the zone-boundary point k = (0, 0.5, 1), is forbidden or nearly so: its Kane energy 2|p|²/m is under 0.01 eV. No transition at that point up to 3.0 eV higher has a mean Kane energy of 1 eV.", "Some polarisation reaches 1 per μm at 3.53 eV, but from 3.84 to 4.85 eV none does, and only at 4.97 eV do they all. By axis, it is first reached at 3.53 eV across c and 4.97 eV along c. In between, the strongest absorption falls back to 0.00 per μm, at 4.03 eV.", "Up to 11 eV, the mean ε₂, smoothed by 0.1 eV, has 7 peaks, of which the lowest in energy and the most prominent are 1.5 at 5.1 eV, 1.5 at 7.2 eV, 1.7 at 8.9 eV and 1.9 at 9.7 eV.", "A weaker band lies below the main absorption, and the onset at 1 per μm may be either's.", "The remaining notes are on the crystal's structure and ground state.", "The crystal lies 18 meV per atom above another structure of this formula, a measured one (COD 1559539) in space group C2/m.", "The magnetic order is undecided, since the lowest states are too close to rank with confidence."]}, "run_times": {"this_property": ["HSE06 single point with band energies (12 atoms, 49 k-points, bands at 3 k-points, spin-polarised): 21 s on 16 vCPUs (Intel Xeon).", "r²SCAN+U single point with independent-particle optics (12 atoms, 256 k-points, 80 bands, k·p interpolation between the k-points, spin-polarised): 24 s on 16 vCPUs (Intel Xeon).", "r²SCAN+U single point with independent-particle optics (12 atoms, 256 k-points, 1 k-point for the optics, 22 empty bands, spin-polarised): 16 s on 16 vCPUs (Intel Xeon).", "Together these used 16 vCPU-minutes."]}}